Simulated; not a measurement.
{"subject": "Diffusion of Zr along the coincidence interface of Ru(0001) with β-Si3N4(0001)", "series": ["Solutes and the host's own atoms diffusing along the coincidence interface of Ru(0001) with β-Si3N4(0001), in which the moving element changes", "Diffusion of Zr along interfaces of Ru (hcp), in which the liner or cap changes"], "method": "Plane-wave PAW r²SCAN, at a cutoff of 510 eV, with no spin–orbit coupling, zero-point energy, tunnelling or entropy. The periodic cell has 318 sites and one defect, 13.5 Å from its images. Its size is fixed, as are the atoms at its second interface, 12.5 Å away. The perfect crystal's cell has 96 sites, and meshes that are about as dense. A learned potential proposed the defect's forms and the hops between them, some of several atoms at once, from 4.5 Å into the Ru, where heights are negative, to 1.0 Å beyond the interface. The guest wasn't tried on the sites of the Si3N4 or inside that, where it may lie lower. An optimiser of ours then relaxed on r²SCAN's forces the forms that might be lowest, and the forms and saddles of the lowest routes, aiming at 0.03 eV/Å, on 2 k-points and with a Gaussian smearing of 0.25 eV. Those runs had no spin. It passed by those of the host's hops that the potential, corrected by the case's DFT results, put about 0.3 eV or more under their route's top. Hops in which atoms pass from site to site in a ring round the cell were left out. Each relaxed hop was traced from end to end, in steps that move no atom by more than about 1 Å, so a short one may have no points but its ends and its top. No frequencies were calculated. Each energy is a single point on 16 k-points, with a search for lower electronic states, extrapolated from a smearing of 0.15 eV. There the program solves a few k-points and interpolates to the rest, and the search's trials take a coarser mesh. The other methods are such single points on r²SCAN's deciding structures, on 16 k-points, scaled to their own volume of Ru: PBEsol (480 eV, lengths × 0.9954) and RPBE (480 eV, lengths × 1.0116). Lengths, charges and moments are r²SCAN's. A route is a chain of hops that carries Zr on without end, at least partly along the named direction, and its migration barrier is its highest point over that defect's lowest form. A guest and its vacancy or extra atom travel together, within about half the cell's width, so routes on which they part are left out. Each activation energy counts from the lowest state in its own cell, so where the interface binds the mover it can have a higher one than the crystal and still carry more. An activation energy adds the cost of forming that defect from the lowest state of Zr in the same cell, with the host's atoms taken from or given to the perfect crystal.", "known_errors": "In random cases without a gap, a second search, twice as hard and on another potential, changed the easiest direction's value by 0.03 eV on average (2% of the mean value), and by over 0.1 eV in 4 of 32, and the other direction's by 0.02 eV on average (1% of the mean value), and by over 0.1 eV in 3 of 32. In tests, mostly of metals' grain boundaries, a new search in a cell of about twice the area changed the easiest direction's value by 0.15 eV on average (8% of the mean value), and by over 0.1 eV in 7 of 12, and the other direction's by 0.13 eV on average (6% of the mean value), and by over 0.1 eV in 3 of 11. One ordered boundary or interface at 0 K isn't a real one, which is more disordered and has many routes.", "lab_check": "This sort missed its lab check, of activation energies along wires' interfaces. Differences between liners or caps were off by 0.39 eV, or 128% of their measured size. Real liners and caps are often amorphous, and ours are crystals.", "clean_interface": {"method": "r²SCAN", "surface_cells_of_wire_and_partner": [25, 3], "angle_between_their_shortest_lattice_vectors_deg": 30.0, "wire_strain_percent": 0, "partner_principal_strains_percent": [2.6, 2.6], "wire_thickness_A": 12.5, "partner_thickness_A": 12.0, "wire_atoms_in_a_full_layer": 25, "wire_atoms_added_at_the_interface": 0, "wires_outer_layers": [{"atoms": 25, "spacing_from_the_partners_first_layer_A": 2.01}], "pairs_across_the_interface": {"Ru-N": {"shortest_A": 2.09, "within_2.6_A": {"pairs_per_nm2": 11.4, "mean_A": 2.26}}, "Ru-Si": {"shortest_A": 2.3, "within_3.08_A": {"pairs_per_nm2": 17.1, "mean_A": 2.69}}}, "work_of_separation_J_m2": 2.63, "work_of_parting_one_layer_within_the_wire_J_m2": 5.14, "found_by": "learned potentials' searches over translations and the number of the wire's atoms, with the lowest forms relaxed in r²SCAN. The orientation and termination were chosen, and the interface was kept sharp."}, "in_the_perfect_crystal": [{"defect": "Zr on a site", "searched": {"PET-MAD": {"starts": 5, "forms": 1}, "r²SCAN": {"forms": 1}}, "forms": [{"form": "A", "Zr": {"neighbours_A": {"Ru": [2.71, 2.71, 2.71, 2.71, 2.71, 2.71, 2.76, 2.76, 2.76, 2.76, 2.77, 2.77]}, "next_atom_beyond_those_A": 3.77, "Voronoi_volume_A3": 14.5, "from_the_nearest_Ru_site_A": 0.0, "Bader_charge_e": 1.58}, "over_the_lowest_form_eV": {"r²SCAN": 0.0}}], "lowest_form_over_the_lowest_state_of_Zr_here_eV": {"r²SCAN": 0.0, "PBEsol": 0.0, "RPBE": 0.0}}, {"defect": "Zr in place of Ru, with one Ru vacancy", "searched": {"PET-MAD": {"starts": 40, "forms": 10, "paths": 38}, "r²SCAN": {"forms": 4, "paths": 3}}, "forms": [{"form": "A", "Zr": {"neighbours_A": {"Ru": [2.63, 2.63, 2.66, 2.66, 2.77, 2.77, 2.81, 2.89, 2.89, 2.89, 2.89]}, "next_atom_beyond_those_A": 3.56, "Voronoi_volume_A3": 16.4, "from_the_nearest_Ru_site_A": 0.29, "Bader_charge_e": 1.59}, "emptiest_Ru_site_before_it_was_emptied": {"neighbours_A": {"Ru": [2.64, 2.64, 2.64, 2.64, 2.64, 2.64, 2.7, 2.7, 2.7, 2.7, 2.7, 2.7]}, "next_atom_beyond_those_A": 3.78, "Voronoi_volume_A3": 13.5}, "nearest_atom_to_that_site_now_A": 2.35, "Zr_to_that_A": 2.35, "over_the_lowest_form_eV": {"r²SCAN": 0.0}}, {"form": "B", "Zr": {"neighbours_A": {"Ru": [2.65, 2.65, 2.68, 2.7, 2.72, 2.72, 2.81, 2.81, 2.86, 2.86, 2.99]}, "next_atom_beyond_those_A": 3.56, "Voronoi_volume_A3": 16.2, "from_the_nearest_Ru_site_A": 0.24, "Bader_charge_e": 1.58}, "emptiest_Ru_site_before_it_was_emptied": {"neighbours_A": {"Ru": [2.64, 2.64, 2.64, 2.64, 2.64, 2.64, 2.7, 2.7, 2.7, 2.7, 2.7, 2.7]}, "next_atom_beyond_those_A": 3.78, "Voronoi_volume_A3": 13.5}, "nearest_atom_to_that_site_now_A": 2.46, "Zr_to_that_A": 2.46, "over_the_lowest_form_eV": {"r²SCAN": 0.1}}, {"form": "C", "Zr": {"neighbours_A": {"Ru": [2.71, 2.71, 2.71, 2.71, 2.71, 2.72, 2.76, 2.76, 2.77, 2.77, 2.77, 2.77]}, "next_atom_beyond_those_A": 3.77, "Voronoi_volume_A3": 14.5, "from_the_nearest_Ru_site_A": 0.01, "Bader_charge_e": 1.57}, "emptiest_Ru_site_before_it_was_emptied": {"neighbours_A": {"Ru": [2.64, 2.64, 2.64, 2.64, 2.64, 2.64, 2.7, 2.7, 2.7, 2.7, 2.7, 2.7]}, "next_atom_beyond_those_A": 3.78, "Voronoi_volume_A3": 13.5}, "nearest_atom_to_that_site_now_A": 2.61, "Zr_to_that_A": 4.68, "over_the_lowest_form_eV": {"r²SCAN": 0.42}}], "lowest_form_over_the_lowest_state_of_Zr_here_eV": {"r²SCAN": 2.4, "PBEsol": 2.6, "RPBE": 2.27}, "main_hops": [{"hop": 1, "between_forms": ["B", "B"], "atoms_that_move_A": [["Zr", 2.22]], "Zr_at_the_top": {"neighbours_A": {"Ru": [2.48, 2.5, 2.51, 2.54, 2.94, 2.94, 2.94, 2.94]}, "next_atom_beyond_those_A": 3.5, "Voronoi_volume_A3": 17.7, "Bader_charge_e": 1.56}, "top_over_its_two_ends_eV": {"r²SCAN": [0.84, 0.84]}, "top_over_the_lowest_form_eV": {"r²SCAN": 0.94}}, {"hop": 2, "between_forms": ["B", "one that isn't listed"], "atoms_that_move_A": [["Ru", 2.63]], "Ru_at_the_top": {"neighbours_A": {"Ru": [2.4, 2.45, 2.45, 2.55, 2.8, 2.8, 2.89, 2.89]}, "next_atom_beyond_those_A": 3.33, "Voronoi_volume_A3": 16.8, "Bader_charge_e": 0.03}, "top_over_the_lowest_form_eV": {"r²SCAN": 2.29}}, {"hop": 3, "between_forms": ["B", "C"], "atoms_that_move_A": [["Ru", 2.6]], "Ru_at_the_top": {"neighbours_A": {"Ru": [2.39, 2.44, 2.44, 2.56, 2.81, 2.81, 2.82, 2.82]}, "next_atom_beyond_those_A": 3.44, "Voronoi_volume_A3": 16.7, "Bader_charge_e": 0.03}, "top_over_its_two_ends_eV": {"r²SCAN": [2.26, 1.94]}, "top_over_the_lowest_form_eV": {"r²SCAN": 2.35}}], "lowest_route_in_any_direction": {"hops_in_a_repeat": 6, "repeat_A": 2.7, "highest_hop": 3, "migration_barrier_eV": {"r²SCAN": 2.35, "PBEsol": 2.42, "RPBE": 2.16}}}, {"defect": "Zr as an interstitial, or on a site beside an interstitial Ru atom", "not_calculated": "The learned potential put this defect's forms, and any routes that it found, over 1 eV above another's."}], "at_the_interface": [{"defect": "Zr on a site", "searched": {"PET-MAD": {"starts": 34, "forms": 18}, "r²SCAN": {"forms": 2}}, "forms": [{"form": "A", "Zr": {"height_A": -0.22, "neighbours_A": {"N": [2.42, 2.72, 2.72, 2.72], "Ru": [2.74, 2.74, 2.75, 2.84, 2.84, 2.85, 3.2, 3.2, 3.21], "Si": [3.16, 3.16, 3.16]}, "next_atom_beyond_those_A": 3.88, "Voronoi_volume_A3": 15.7, "from_the_nearest_Ru_site_A": 0.81, "Bader_charge_e": 1.81}, "over_the_lowest_form_eV": {"r²SCAN": 0.0}}], "lowest_form_over_the_lowest_state_of_Zr_here_eV": {"r²SCAN": 0.17, "PBEsol": 0.11, "RPBE": 0.02}}, {"defect": "Zr in place of Ru, with one Ru vacancy", "searched": {"PET-MAD": {"starts": 292, "forms": 254, "paths": 175}, "r²SCAN": {"forms": 22, "paths": 11}}, "forms": [{"form": "A", "Zr": {"height_A": -0.29, "neighbours_A": {"N": [2.35, 2.51, 2.87], "Ru": [2.67, 2.73, 2.78, 2.88]}, "next_atom_beyond_those_A": 3.06, "Voronoi_volume_A3": 16.9, "from_the_nearest_Ru_site_A": 0.82, "Bader_charge_e": 1.83}, "emptiest_Ru_site_before_it_was_emptied": {"height_A": -0.91, "neighbours_A": {"N": [2.38, 2.84], "Si": [2.49, 2.83], "Ru": [2.58, 2.6, 2.61, 2.68, 2.7, 2.71, 2.73, 2.83, 2.87]}, "next_atom_beyond_those_A": 3.63, "Voronoi_volume_A3": 13.4}, "nearest_atom_to_that_site_now_A": 2.36, "Zr_to_that_A": 2.36, "over_the_lowest_form_eV": {"r²SCAN": 0.0}}, {"form": "B", "Zr": {"height_A": -0.18, "neighbours_A": {"N": [2.37, 2.43, 2.65], "Ru": [2.66, 2.75, 2.78, 2.88], "Si": [2.87, 2.95]}, "next_atom_beyond_those_A": 3.05, "Voronoi_volume_A3": 16.0, "from_the_nearest_Ru_site_A": 0.88, "Bader_charge_e": 1.81}, "emptiest_Ru_site_before_it_was_emptied": {"height_A": -0.96, "neighbours_A": {"N": [2.49], "Ru": [2.56, 2.62, 2.62, 2.63, 2.66, 2.68, 2.71, 2.82, 2.85], "Si": [2.62]}, "next_atom_beyond_those_A": 3.4, "Voronoi_volume_A3": 14.9}, "nearest_atom_to_that_site_now_A": 2.48, "Zr_to_that_A": 3.19, "over_the_lowest_form_eV": {"r²SCAN": 0.47}}, {"form": "C", "Zr": {"height_A": -0.46, "neighbours_A": {"N": [2.37, 2.53], "Si": [2.68], "Ru": [2.68, 2.72, 2.75, 2.8, 2.98, 2.99, 3.06, 3.06]}, "next_atom_beyond_those_A": 3.48, "Voronoi_volume_A3": 16.9, "from_the_nearest_Ru_site_A": 0.53, "Bader_charge_e": 1.76}, "emptiest_Ru_site_before_it_was_emptied": {"height_A": -1.02, "neighbours_A": {"Ru": [2.55, 2.57, 2.61, 2.61, 2.61, 2.62, 2.68, 2.82, 2.85], "N": [3.03, 3.07], "Si": [3.04]}, "next_atom_beyond_those_A": 3.55, "Voronoi_volume_A3": 15.1}, "nearest_atom_to_that_site_now_A": 2.51, "Zr_to_that_A": 2.85, "over_the_lowest_form_eV": {"r²SCAN": 0.7}}, {"form": "D", "Zr": {"height_A": -0.68, "neighbours_A": {"N": [2.11]}, "next_atom_beyond_those_A": 2.68, "Voronoi_volume_A3": 16.8, "from_the_nearest_Ru_site_A": 0.35, "Bader_charge_e": 1.75}, "emptiest_Ru_site_before_it_was_emptied": {"height_A": -1.18, "neighbours_A": {"Si": [2.3], "Ru": [2.5, 2.52, 2.55, 2.63, 2.64, 2.65, 2.67, 2.69, 2.83]}, "next_atom_beyond_those_A": 3.07, "Voronoi_volume_A3": 13.3}, "nearest_atom_to_that_site_now_A": 2.18, "Zr_to_that_A": 2.61, "over_the_lowest_form_eV": {"r²SCAN": 1.08}}, {"form": "E", "Zr": {"height_A": -0.51, "neighbours_A": {"N": [2.13]}, "next_atom_beyond_those_A": 2.7, "Voronoi_volume_A3": 17.9, "from_the_nearest_Ru_site_A": 0.63, "Bader_charge_e": 1.8}, "emptiest_Ru_site_before_it_was_emptied": {"height_A": -0.98, "neighbours_A": {"N": [2.15], "Ru": [2.56, 2.62, 2.62, 2.63, 2.64, 2.69, 2.7, 2.82, 2.82]}, "next_atom_beyond_those_A": 3.19, "Voronoi_volume_A3": 14.2}, "nearest_atom_to_that_site_now_A": 2.28, "Zr_to_that_A": 2.46, "over_the_lowest_form_eV": {"r²SCAN": 1.2}}], "lowest_form_over_the_lowest_state_of_Zr_here_eV": {"r²SCAN": 1.04, "PBEsol": 1.14, "RPBE": 0.84}, "main_hops": [{"hop": 1, "between_forms": ["C", "B"], "atoms_that_move_A": [["Zr", 3.05]], "Zr_at_the_top": {"height_A": -0.8, "neighbours_A": {"N": [2.34], "Ru": [2.42, 2.59, 2.67, 3.0, 3.02], "Si": [2.77]}, "next_atom_beyond_those_A": 3.36, "Voronoi_volume_A3": 19.4, "Bader_charge_e": 1.71}, "top_over_its_two_ends_eV": {"r²SCAN": [1.58, 1.81]}, "top_over_the_lowest_form_eV": {"r²SCAN": 2.28}}, {"hop": 2, "between_forms": ["D", "E"], "atoms_that_move_A": [["Ru", 2.63]], "Ru_at_the_top": {"height_A": -0.86, "neighbours_A": {"Si": [2.33], "Zr": [2.45], "Ru": [2.5, 2.55, 2.78], "N": [2.68]}, "next_atom_beyond_those_A": 3.08, "Voronoi_volume_A3": 16.4, "Bader_charge_e": -0.46}, "top_over_its_two_ends_eV": {"r²SCAN": [1.73, 1.62]}, "top_over_the_lowest_form_eV": {"r²SCAN": 2.82}}], "lowest_route_along_[2-1-10]": {"hops_in_a_repeat": 26, "repeat_A": {"[2-1-10]": 6.76, "[01-10]": 11.71}, "highest_hop": 2, "migration_barrier_eV": {"r²SCAN": 2.82, "PBEsol": 2.85, "RPBE": 2.56}}, "lowest_route_along_[01-10]": {"hops_in_a_repeat": 26, "repeat_A": {"[2-1-10]": 6.76, "[01-10]": 11.71}, "highest_hop": 2, "migration_barrier_eV": {"r²SCAN": 2.82, "PBEsol": 2.85, "RPBE": 2.56}}}, {"defect": "Zr as an interstitial, or on a site beside an interstitial Ru atom", "searched": {"PET-MAD": {"starts": 272, "forms": 114, "paths": 652}, "r²SCAN": {"forms": 7, "paths": 6}}, "forms": [{"form": "A", "Zr": {"height_A": 1.33, "neighbours_A": {"N": [2.24, 2.32, 2.39, 2.57, 2.63, 2.7], "Ru": [2.62], "Si": [2.76, 2.79]}, "next_atom_beyond_those_A": 2.86, "Voronoi_volume_A3": 14.3, "from_the_nearest_Ru_site_A": 2.47, "Bader_charge_e": 1.95}, "over_the_lowest_form_eV": {"r²SCAN": 0.0}}, {"form": "B", "Zr": {"height_A": 0.89, "neighbours_A": {"N": [2.04, 2.11, 2.31, 2.53, 2.58], "Si": [2.5], "Ru": [2.54]}, "next_atom_beyond_those_A": 2.6, "Voronoi_volume_A3": 11.9, "from_the_nearest_Ru_site_A": 2.38, "Bader_charge_e": 2.01}, "host_atoms_well_off_their_sites": 1, "over_the_lowest_form_eV": {"r²SCAN": 4.31}}], "lowest_form_over_the_lowest_state_of_Zr_here_eV": {"r²SCAN": 0.0, "PBEsol": 0.0, "RPBE": 0.0}, "main_hops": [{"hop": 1, "between_forms": ["A", "B"], "atoms_that_move_A": [["Zr", 3.23], ["Si", 1.03]], "Zr_at_the_top": {"height_A": 0.99, "neighbours_A": {"N": [1.99, 2.08, 2.28], "Si": [2.5], "Ru": [2.51]}, "next_atom_beyond_those_A": 2.56, "Voronoi_volume_A3": 13.1, "Bader_charge_e": 2.07}, "top_over_its_two_ends_eV": {"r²SCAN": [5.12, 0.8]}, "top_over_the_lowest_form_eV": {"r²SCAN": 5.12}}], "lowest_route_along_[2-1-10]": {"hops_in_a_repeat": 11, "repeat_A": {"[2-1-10]": 13.52, "[01-10]": 0.0}, "highest_hop": 1, "migration_barrier_eV": {"r²SCAN": 5.12, "PBEsol": 5.33, "RPBE": 4.48}}, "lowest_route_along_[01-10]": {"hops_in_a_repeat": 11, "repeat_A": {"[2-1-10]": 6.76, "[01-10]": 11.71}, "highest_hop": 1, "migration_barrier_eV": {"r²SCAN": 5.12, "PBEsol": 5.33, "RPBE": 4.48}}}], "result": {"in the perfect crystal": {"carried_in_r²SCAN_by": "Zr in place of Ru, with one Ru vacancy", "activation_energy_eV": {"r²SCAN": 4.75, "PBEsol": 5.02, "RPBE": 4.43}}, "along [2-1-10]": {"carried_in_r²SCAN_by": "Zr in place of Ru, with one Ru vacancy", "activation_energy_eV": {"r²SCAN": 3.85, "PBEsol": 3.99, "RPBE": 3.4}}, "along [01-10]": {"carried_in_r²SCAN_by": "Zr in place of Ru, with one Ru vacancy", "activation_energy_eV": {"r²SCAN": 3.85, "PBEsol": 3.99, "RPBE": 3.4}}, "segregation_energy_eV_negative_if_bound": {"r²SCAN": -2.43, "PBEsol": -2.4, "RPBE": -2.0}, "easiest_top_over_the_lowest_state_in_the_perfect_crystal_eV": {"r²SCAN": 1.42, "PBEsol": 1.59, "RPBE": 1.4}, "easiest_direction_less_the_perfect_crystal_eV": {"r²SCAN": -0.9, "PBEsol": -1.03, "RPBE": -1.03}, "agreement": "The methods agree on the sign. In r²SCAN, PBEsol and RPBE the activation energy is lower along the interface. They span 0.13 eV, or 13% of the largest.", "with_the_segregation_energy_counted": {"about": "That difference plus the segregation energy is the change in the activation energy of the flux of Zr, while it's dilute and in equilibrium with the perfect crystal. A strongly bound one soon fills its sites, and then gains less.", "easiest_direction_less_the_perfect_crystal_eV": {"r²SCAN": -3.33, "PBEsol": -3.43, "RPBE": -3.03}, "agreement": "The methods agree on the sign. In r²SCAN, PBEsol and RPBE that flux has a lower activation energy along the interface. They span 0.40 eV, or 12% of the largest."}, "log10_rates": {"about": "The common logarithm of (kT/h) exp(−E/kT), per second, with that activation energy as E. The prefactor is assumed, and entropies and correlation are left out, so it may be off by a few powers of ten.", "at_100_C": {"easiest direction": {"r²SCAN": -39.1, "PBEsol": -41.0, "RPBE": -33.0, "spread": 8.0}, "perfect crystal": {"r²SCAN": -51.3, "PBEsol": -54.9, "RPBE": -46.9, "spread": 8.0}}, "at_400_C": {"easiest direction": {"r²SCAN": -15.7, "PBEsol": -16.7, "RPBE": -12.3, "spread": 4.4}, "perfect crystal": {"r²SCAN": -22.4, "PBEsol": -24.4, "RPBE": -20.0, "spread": 4.4}}}}, "structures": {"of": "Zr in place of Ru, with one Ru vacancy, at the interface, relaxed in r²SCAN", "cell_A": [[13.5215, 0.0, 0.0], [-6.7608, 11.71, 0.0], [0.0, 0.0, 24.551]], "interface_at_z_A": 12.28, "symbols": "Si Si Si N N N N Si Si Si N N N N Si Si Si N N N N Si Si Si N N N N Si Si Si N N N N Si Si Si N N N N Ru Ru Ru Ru Ru Ru Ru Ru Ru Ru Ru Ru Ru Ru Ru Ru Ru Ru Ru Ru Ru Ru Ru Ru Ru Si Si Si N N N N Si Si Si N N N N Si Si Si N N N N Si Si Si N N N N Si Si Si N N N N Si Si Si N N N N Si Si Si N N N N Si Si Si N N N N Si Si Si N N N N Si Si Si N N N N Si Si Si N N N N Si Si Si N N N N Si Si Si N N N N Si Si Si N N N N Si Si Si N N N N Si Si Si N N N N Si Si Si N N N N Si Si Si N N N N Ru Ru Ru Ru Ru Ru Ru Ru Ru Ru Ru Ru Ru Ru Ru Ru Ru Ru Ru Ru Ru Ru Ru Ru Ru Ru Ru Ru Ru Ru Ru Ru Ru Ru Ru Ru Ru Ru Ru Ru Ru Ru Ru Ru Ru Ru Ru Ru Ru Ru Ru Ru Ru Ru Ru Ru Ru Ru Ru Ru Ru Ru Ru Ru Ru Ru Ru Ru Ru Ru Ru Ru Ru Ru Ru Ru Ru Ru Ru Ru Ru Ru Ru Ru Ru Ru Ru Ru Ru Ru Ru Ru Ru Ru Ru Ru Ru Ru Ru Ru Ru Ru Ru Ru Ru Ru Ru Ru Ru Ru Ru Ru Ru Ru Ru Ru Ru Ru Ru Ru Ru Ru Ru Zr", "lowest_form_A": [[5.56, 6.4, 21.94], [5.19, 9.4, 21.88], [2.72, 7.6, 21.95], [4.49, 7.79, 22.01], [11.28, 1.07, 21.82], [6.95, 1.43, 21.82], [2.04, 9.21, 21.82], [-1.22, 10.32, 21.88], [5.22, 1.65, 21.95], [-4.0, 11.5, 21.94], [4.5, 0.03, 22.01], [4.53, 5.0, 21.82], [0.17, 5.33, 21.82], [2.06, 1.39, 21.82], [-1.19, 2.46, 21.95], [-1.56, 5.52, 21.94], [9.54, 3.7, 21.88], [-2.23, 3.9, 22.01], [-2.26, 8.89, 21.8], [6.95, 9.22, 21.8], [8.83, 5.32, 21.8], [7.97, 1.47, 23.22], [1.5, 10.07, 23.22], [10.8, 0.17, 23.22], [9.01, 0.0, 23.22], [2.04, 6.82, 23.37], [6.61, 6.43, 23.38], [4.72, 10.33, 23.2], [1.08, 5.34, 23.28], [1.6, 2.17, 23.28], [4.08, 4.2, 23.28], [2.25, 3.9, 23.21], [-4.5, 10.58, 23.38], [-0.18, 10.26, 23.2], [4.88, 2.63, 23.37], [7.9, 9.18, 23.23], [8.38, 6.16, 23.23], [-2.76, 8.08, 23.23], [-4.51, 7.81, 23.18], [8.97, 2.83, 23.2], [-0.17, 2.26, 23.37], [-2.11, 6.41, 23.38], [4.95, 10.17, 0.68], [10.39, 0.82, 0.84], [9.0, 3.11, 0.68], [7.59, 5.4, 0.71], [6.31, 7.77, 0.62], [-5.88, 10.24, 0.71], [-0.46, 0.89, 0.66], [-1.81, 3.14, 0.74], [-3.13, 5.49, 0.62], [-4.51, 7.81, 0.79], [-3.19, 10.16, 0.62], [2.24, 0.79, 0.64], [0.85, 3.18, 0.82], [-0.44, 5.47, 0.64], [-1.72, 7.78, 0.71], [-0.43, 10.15, 0.68], [4.94, 0.76, 0.74], [3.58, 3.05, 0.82], [2.33, 5.48, 0.82], [1.0, 7.76, 0.66], [2.27, 10.11, 0.84], [7.61, 0.78, 0.84], [6.22, 3.07, 0.66], [4.96, 5.45, 0.64], [3.63, 7.81, 0.74], [5.66, 6.36, 13.28], [5.36, 9.5, 13.32], [2.9, 7.55, 13.34], [4.67, 7.86, 13.36], [11.36, 1.17, 13.32], [6.86, 1.37, 13.31], [2.17, 9.09, 13.33], [-1.11, 10.17, 13.3], [5.15, 1.54, 13.32], [-4.02, 11.46, 13.28], [-2.22, 11.56, 13.36], [4.52, 5.01, 13.23], [0.36, 5.23, 13.23], [2.14, 1.42, 13.24], [-1.05, 2.47, 13.26], [-1.38, 5.52, 13.21], [9.56, 3.68, 13.28], [11.37, 3.9, 13.23], [-2.1, 8.76, 13.19], [7.06, 9.3, 13.25], [8.79, 5.23, 13.22], [7.98, 1.39, 14.61], [1.63, 10.05, 14.63], [10.81, 0.23, 14.62], [9.06, -0.02, 14.55], [2.34, 6.7, 14.76], [6.61, 6.34, 14.73], [4.79, 10.34, 14.71], [1.27, 5.34, 14.68], [1.62, 2.25, 14.67], [4.07, 4.09, 14.64], [2.31, 3.89, 14.47], [-4.48, 10.64, 14.74], [-0.12, 10.22, 14.7], [4.72, 2.47, 14.73], [8.06, 9.21, 14.64], [8.34, 6.16, 14.62], [-2.67, 7.92, 14.6], [-4.43, 7.76, 14.57], [9.03, 2.81, 14.68], [-0.11, 2.47, 14.74], [-1.92, 6.34, 14.67], [5.59, 6.37, 16.14], [5.28, 9.42, 16.12], [2.8, 7.62, 16.16], [4.56, 7.8, 16.12], [11.31, 1.04, 16.11], [7.02, 1.43, 16.1], [2.08, 9.22, 16.12], [-1.16, 10.24, 16.11], [5.27, 1.6, 16.14], [-3.95, 11.5, 16.15], [4.56, -0.02, 16.11], [4.55, 4.92, 16.1], [0.28, 5.32, 16.12], [2.08, 1.41, 16.13], [-1.17, 2.45, 16.13], [-1.49, 5.49, 16.12], [9.55, 3.69, 16.11], [11.31, 3.88, 16.09], [-2.19, 8.81, 16.06], [7.04, 9.22, 16.09], [8.83, 5.31, 16.09], [8.0, 1.42, 17.53], [1.57, 10.08, 17.54], [10.8, 0.18, 17.54], [9.04, -0.01, 17.53], [2.28, 6.76, 17.59], [6.57, 6.34, 17.58], [4.78, 10.28, 17.55], [1.25, 5.32, 17.56], [1.57, 2.28, 17.56], [4.05, 4.08, 17.54], [2.29, 3.89, 17.51], [-4.48, 10.66, 17.58], [-0.19, 10.25, 17.55], [4.78, 2.47, 17.58], [8.01, 9.22, 17.54], [8.33, 6.18, 17.52], [-2.72, 7.98, 17.51], [-4.47, 7.79, 17.51], [9.03, 2.86, 17.55], [-0.19, 2.45, 17.58], [-1.98, 6.36, 17.55], [5.57, 6.37, 19.02], [5.24, 9.41, 18.99], [2.77, 7.61, 19.04], [4.53, 7.8, 19.03], [11.31, 1.03, 18.98], [7.0, 1.44, 18.97], [2.04, 9.22, 18.99], [-1.19, 10.27, 18.98], [5.24, 1.61, 19.03], [-3.99, 11.51, 19.03], [4.53, -0.01, 19.03], [4.54, 4.93, 18.98], [0.24, 5.34, 18.98], [2.04, 1.42, 19.0], [-1.19, 2.47, 19.02], [-1.52, 5.51, 19.01], [9.53, 3.71, 18.99], [-2.23, 3.9, 19.02], [-2.22, 8.83, 18.95], [7.01, 9.24, 18.97], [8.8, 5.32, 18.97], [7.99, 1.43, 20.41], [1.54, 10.09, 20.41], [10.79, 0.18, 20.41], [9.02, -0.0, 20.44], [2.25, 6.76, 20.47], [6.55, 6.37, 20.47], [4.74, 10.27, 20.42], [1.22, 5.33, 20.43], [1.54, 2.28, 20.42], [4.02, 4.09, 20.42], [2.26, 3.9, 20.44], [-4.5, 10.66, 20.47], [-0.22, 10.28, 20.42], [4.75, 2.48, 20.46], [7.99, 9.23, 20.4], [8.31, 6.19, 20.4], [-2.74, 7.99, 20.39], [-4.5, 7.8, 20.42], [9.03, 2.86, 20.42], [-0.21, 2.46, 20.47], [-2.02, 6.38, 20.45], [3.63, 10.94, 2.86], [8.99, 1.59, 2.86], [7.64, 3.89, 2.76], [6.3, 6.27, 2.85], [4.98, 8.6, 2.74], [6.29, 10.95, 2.76], [11.73, 1.58, 2.78], [10.34, 3.92, 2.74], [9.0, 6.2, 2.76], [7.62, 8.62, 2.76], [-4.5, 10.92, 2.85], [0.91, 1.54, 2.78], [-0.5, 3.95, 2.81], [-1.83, 6.24, 2.84], [-3.12, 8.61, 2.76], [-1.81, 10.91, 2.74], [3.59, 1.51, 2.81], [2.25, 3.91, 2.83], [0.87, 6.25, 2.78], [-0.44, 8.59, 2.77], [0.89, 10.9, 2.86], [6.28, 1.57, 2.79], [4.96, 3.93, 2.78], [3.65, 6.26, 2.81], [2.25, 8.57, 2.79], [4.96, 10.14, 4.92], [10.35, 0.8, 4.93], [9.0, 3.15, 4.92], [7.65, 5.46, 4.9], [6.29, 7.83, 4.92], [7.64, 10.16, 4.91], [-0.47, 0.79, 4.93], [11.69, 3.13, 4.93], [10.34, 5.46, 4.92], [-4.53, 7.82, 4.9], [-3.16, 10.16, 4.92], [2.23, 0.79, 4.92], [0.87, 3.13, 4.92], [-0.47, 5.48, 4.93], [-1.82, 7.83, 4.9], [-0.49, 10.15, 4.92], [4.94, 0.78, 4.93], [3.59, 3.13, 4.94], [2.23, 5.48, 4.94], [0.88, 7.82, 4.93], [2.24, 10.14, 4.93], [7.63, 0.79, 4.92], [6.29, 3.13, 4.92], [4.94, 5.47, 4.93], [3.59, 7.82, 4.94], [3.58, 10.93, 7.08], [8.99, 1.58, 7.08], [7.64, 3.92, 7.06], [6.29, 6.25, 7.09], [4.92, 8.6, 7.07], [6.28, 10.94, 7.07], [11.71, 1.55, 7.07], [10.35, 3.9, 7.07], [8.99, 6.28, 7.04], [7.65, 8.59, 7.04], [-4.54, 10.96, 7.1], [0.87, 1.58, 7.09], [-0.47, 3.92, 7.09], [-1.82, 6.28, 7.09], [-3.2, 8.6, 7.04], [-1.83, 10.96, 7.07], [3.58, 1.6, 7.1], [2.22, 3.92, 7.1], [0.87, 6.26, 7.1], [-0.48, 8.62, 7.07], [0.87, 10.95, 7.08], [6.28, 1.6, 7.1], [4.92, 3.92, 7.09], [3.56, 6.25, 7.1], [2.21, 8.59, 7.09], [4.91, 10.15, 9.2], [10.33, 0.78, 9.2], [8.98, 3.12, 9.19], [7.71, 5.47, 9.15], [6.29, 7.84, 9.14], [7.59, 10.11, 9.15], [-0.47, 0.76, 9.26], [-1.77, 3.09, 9.15], [10.32, 5.5, 9.14], [-4.54, 7.82, 9.22], [-3.2, 10.15, 9.16], [2.21, 0.86, 9.18], [0.83, 3.13, 9.24], [-0.47, 5.45, 9.19], [-1.86, 7.91, 9.14], [-0.48, 10.19, 9.2], [4.93, 0.87, 9.22], [3.56, 3.18, 9.28], [2.17, 5.45, 9.28], [0.82, 7.85, 9.23], [2.21, 10.15, 9.21], [7.64, 0.81, 9.2], [6.3, 3.18, 9.24], [4.9, 5.46, 9.17], [3.5, 7.79, 9.22], [3.51, 10.95, 11.25], [9.01, 1.53, 11.26], [7.7, 4.01, 11.31], [6.35, 6.28, 11.1], [4.88, 8.48, 11.23], [6.33, 10.85, 11.31], [11.67, 1.4, 11.27], [10.57, 3.93, 11.16], [9.03, 6.21, 11.31], [7.59, 8.6, 11.31], [-4.57, 10.95, 11.12], [0.85, 1.53, 11.44], [-1.88, 6.33, 11.11], [-3.16, 8.64, 11.3], [-1.92, 11.06, 11.22], [3.53, 1.69, 11.37], [0.74, 6.28, 11.31], [-0.59, 8.64, 11.34], [0.9, 11.0, 11.26], [6.39, 1.68, 11.28], [4.97, 4.0, 11.35], [3.51, 6.18, 11.36], [2.09, 8.65, 11.29], [1.92, 3.99, 11.99]], "top_of_the_easiest_route_A": [[5.56, 6.4, 21.94], [5.19, 9.4, 21.88], [2.72, 7.6, 21.95], [4.49, 7.79, 22.01], [11.28, 1.07, 21.82], [6.95, 1.43, 21.82], [2.04, 9.21, 21.82], [-1.22, 10.32, 21.88], [5.22, 1.65, 21.95], [-4.0, 11.5, 21.94], [4.5, 0.03, 22.01], [4.53, 5.0, 21.82], [0.17, 5.33, 21.82], [2.06, 1.39, 21.82], [-1.19, 2.46, 21.95], [-1.56, 5.52, 21.94], [9.54, 3.7, 21.88], [-2.23, 3.9, 22.01], [-2.26, 8.89, 21.8], [6.95, 9.22, 21.8], [8.83, 5.32, 21.8], [7.97, 1.47, 23.22], [1.5, 10.07, 23.22], [10.8, 0.17, 23.22], [9.01, 0.0, 23.22], [2.04, 6.82, 23.37], [6.61, 6.43, 23.38], [4.72, 10.33, 23.2], [1.08, 5.34, 23.28], [1.6, 2.17, 23.28], [4.08, 4.2, 23.28], [2.25, 3.9, 23.21], [-4.5, 10.58, 23.38], [-0.18, 10.26, 23.2], [4.88, 2.63, 23.37], [7.9, 9.18, 23.23], [8.38, 6.16, 23.23], [-2.76, 8.08, 23.23], [-4.51, 7.81, 23.18], [8.97, 2.83, 23.2], [-0.17, 2.26, 23.37], [-2.11, 6.41, 23.38], [4.95, 10.17, 0.68], [10.39, 0.82, 0.84], [9.0, 3.11, 0.68], [7.59, 5.4, 0.71], [6.31, 7.77, 0.62], [-5.88, 10.24, 0.71], [-0.46, 0.89, 0.66], [-1.81, 3.14, 0.74], [-3.13, 5.49, 0.62], [-4.51, 7.81, 0.79], [-3.19, 10.16, 0.62], [2.24, 0.79, 0.64], [0.85, 3.18, 0.82], [-0.44, 5.47, 0.64], [-1.72, 7.78, 0.71], [-0.43, 10.15, 0.68], [4.94, 0.76, 0.74], [3.58, 3.05, 0.82], [2.33, 5.48, 0.82], [1.0, 7.76, 0.66], [2.27, 10.11, 0.84], [7.61, 0.78, 0.84], [6.22, 3.07, 0.66], [4.96, 5.45, 0.64], [3.63, 7.81, 0.74], [5.67, 6.4, 13.24], [5.28, 9.48, 13.3], [2.82, 7.51, 13.33], [4.58, 7.84, 13.32], [11.35, 1.16, 13.33], [6.83, 1.35, 13.33], [2.12, 9.07, 13.32], [-1.15, 10.16, 13.31], [5.13, 1.53, 13.33], [-4.05, 11.42, 13.25], [-2.25, 11.56, 13.35], [4.58, 5.03, 13.18], [0.17, 5.26, 13.22], [2.12, 1.36, 13.22], [-1.18, 2.56, 13.32], [-1.56, 5.53, 13.29], [9.41, 3.57, 13.33], [11.16, 3.91, 13.37], [-2.15, 8.78, 13.23], [6.97, 9.22, 13.14], [8.62, 5.08, 13.38], [7.93, 1.33, 14.65], [1.59, 10.02, 14.63], [10.78, 0.21, 14.62], [9.02, -0.06, 14.55], [2.26, 6.66, 14.74], [6.54, 6.35, 14.75], [4.75, 10.32, 14.7], [1.21, 5.26, 14.62], [1.59, 2.27, 14.61], [4.03, 4.11, 14.59], [2.29, 3.88, 14.49], [-4.53, 10.59, 14.7], [-0.16, 10.21, 14.71], [4.69, 2.48, 14.72], [7.97, 9.17, 14.55], [8.24, 6.08, 14.71], [-2.73, 7.93, 14.63], [-4.5, 7.69, 14.43], [8.98, 2.72, 14.76], [-0.15, 2.5, 14.72], [-2.02, 6.35, 14.75], [5.53, 6.36, 16.15], [5.24, 9.4, 16.11], [2.74, 7.58, 16.15], [4.5, 7.79, 16.11], [11.29, 1.02, 16.11], [6.97, 1.38, 16.13], [2.03, 9.2, 16.12], [-1.21, 10.25, 16.11], [5.22, 1.59, 16.14], [-4.02, 11.49, 16.11], [4.5, -0.03, 16.09], [4.51, 4.92, 16.09], [0.24, 5.3, 16.1], [2.03, 1.4, 16.08], [-1.19, 2.44, 16.14], [-1.52, 5.47, 16.15], [9.52, 3.65, 16.14], [11.27, 3.86, 16.12], [-2.26, 8.81, 16.08], [7.0, 9.19, 16.05], [8.78, 5.27, 16.15], [7.97, 1.39, 17.55], [1.54, 10.06, 17.54], [10.78, 0.17, 17.53], [9.02, -0.03, 17.53], [2.24, 6.74, 17.59], [6.53, 6.34, 17.58], [4.76, 10.27, 17.54], [1.22, 5.3, 17.54], [1.54, 2.26, 17.53], [4.01, 4.07, 17.53], [2.26, 3.88, 17.51], [-4.53, 10.65, 17.56], [-0.23, 10.24, 17.55], [4.74, 2.46, 17.58], [7.97, 9.21, 17.5], [8.29, 6.16, 17.55], [-2.75, 7.96, 17.52], [-4.51, 7.77, 17.49], [9.0, 2.83, 17.58], [-0.21, 2.43, 17.58], [-2.01, 6.36, 17.58], [5.54, 6.36, 19.02], [5.23, 9.4, 18.99], [2.75, 7.6, 19.03], [4.5, 7.79, 19.03], [11.29, 1.02, 18.98], [6.98, 1.43, 18.99], [2.01, 9.21, 18.98], [-1.22, 10.27, 18.98], [5.22, 1.6, 19.03], [-4.01, 11.5, 19.01], [4.5, -0.02, 19.02], [4.52, 4.92, 18.98], [0.22, 5.33, 18.98], [2.02, 1.4, 18.98], [-1.2, 2.46, 19.02], [-1.53, 5.5, 19.03], [9.52, 3.7, 19.0], [-2.25, 3.89, 19.03], [-2.24, 8.82, 18.96], [6.99, 9.23, 18.95], [8.78, 5.31, 18.99], [7.98, 1.43, 20.41], [1.53, 10.09, 20.4], [10.78, 0.17, 20.41], [9.02, -0.01, 20.44], [2.24, 6.76, 20.47], [6.54, 6.37, 20.47], [4.74, 10.27, 20.41], [1.21, 5.32, 20.42], [1.54, 2.28, 20.41], [4.01, 4.09, 20.42], [2.25, 3.9, 20.44], [-4.51, 10.66, 20.46], [-0.23, 10.27, 20.42], [4.74, 2.48, 20.47], [7.97, 9.23, 20.39], [8.29, 6.19, 20.4], [-2.75, 7.99, 20.4], [-4.51, 7.8, 20.41], [9.02, 2.86, 20.43], [-0.22, 2.45, 20.47], [-2.03, 6.38, 20.46], [3.63, 10.95, 2.86], [8.99, 1.6, 2.87], [7.65, 3.9, 2.77], [6.32, 6.28, 2.85], [4.98, 8.61, 2.73], [6.3, 10.95, 2.76], [11.73, 1.59, 2.79], [10.34, 3.93, 2.74], [9.01, 6.21, 2.76], [7.63, 8.62, 2.77], [-4.49, 10.92, 2.84], [0.92, 1.55, 2.78], [-0.49, 3.95, 2.81], [-1.83, 6.24, 2.84], [-3.12, 8.62, 2.76], [-1.8, 10.91, 2.74], [3.6, 1.52, 2.81], [2.26, 3.91, 2.82], [0.88, 6.25, 2.78], [-0.44, 8.59, 2.76], [0.9, 10.91, 2.86], [6.29, 1.58, 2.79], [4.97, 3.94, 2.78], [3.66, 6.27, 2.8], [2.26, 8.57, 2.79], [4.97, 10.16, 4.93], [10.37, 0.82, 4.93], [9.01, 3.16, 4.94], [7.67, 5.48, 4.93], [6.3, 7.83, 4.93], [7.65, 10.17, 4.9], [-0.46, 0.8, 4.92], [11.71, 3.14, 4.94], [10.35, 5.47, 4.93], [-4.5, 7.82, 4.92], [-3.14, 10.16, 4.93], [2.25, 0.8, 4.9], [0.89, 3.13, 4.92], [-0.45, 5.48, 4.91], [-1.8, 7.83, 4.92], [-0.47, 10.15, 4.92], [4.96, 0.79, 4.94], [3.62, 3.13, 4.93], [2.25, 5.5, 4.92], [0.9, 7.82, 4.92], [2.26, 10.15, 4.93], [7.65, 0.8, 4.94], [6.31, 3.14, 4.95], [4.96, 5.48, 4.91], [3.6, 7.82, 4.94], [3.6, 10.96, 7.09], [9.02, 1.61, 7.11], [7.68, 3.95, 7.08], [6.3, 6.27, 7.08], [4.92, 8.63, 7.04], [6.31, 10.95, 7.05], [11.74, 1.57, 7.09], [10.37, 3.91, 7.08], [9.01, 6.28, 7.09], [7.67, 8.61, 7.04], [-4.5, 10.96, 7.06], [0.91, 1.59, 7.09], [-0.44, 3.9, 7.09], [-1.8, 6.28, 7.08], [-3.16, 8.61, 7.05], [-1.78, 10.98, 7.06], [3.62, 1.61, 7.09], [2.26, 3.93, 7.04], [0.91, 6.27, 7.08], [-0.46, 8.62, 7.07], [0.9, 10.97, 7.08], [6.32, 1.62, 7.1], [4.96, 3.95, 7.11], [3.6, 6.26, 7.1], [2.23, 8.61, 7.08], [4.96, 10.2, 9.21], [10.37, 0.8, 9.22], [9.02, 3.18, 9.24], [7.67, 5.6, 9.24], [6.3, 7.85, 9.08], [7.61, 10.12, 9.11], [-0.41, 0.74, 9.25], [-1.73, 3.09, 9.2], [10.36, 5.49, 9.16], [-4.56, 7.86, 9.22], [-3.14, 10.19, 9.12], [2.26, 0.84, 9.16], [0.9, 3.1, 9.26], [-0.42, 5.47, 9.14], [-1.84, 7.88, 9.16], [-0.43, 10.19, 9.2], [4.98, 0.9, 9.2], [3.64, 3.18, 9.25], [2.22, 5.5, 9.25], [0.85, 7.83, 9.24], [2.23, 10.18, 9.21], [7.68, 0.84, 9.21], [6.33, 3.22, 9.27], [4.99, 5.52, 9.22], [3.51, 7.78, 9.19], [3.57, 10.92, 11.25], [9.04, 1.63, 11.29], [7.71, 4.1, 11.35], [4.78, 8.55, 11.18], [6.42, 10.72, 11.37], [11.76, 1.37, 11.29], [10.54, 3.87, 11.23], [6.9, 7.16, 11.41], [-4.54, 10.87, 11.06], [0.99, 1.52, 11.36], [-0.34, 3.91, 11.37], [-1.79, 6.29, 11.13], [-3.04, 8.75, 11.31], [-1.83, 11.1, 11.22], [3.6, 1.7, 11.36], [2.26, 3.91, 11.25], [0.83, 6.23, 11.36], [-0.52, 8.6, 11.31], [0.95, 11.04, 11.26], [6.45, 1.68, 11.3], [4.96, 4.0, 11.35], [3.49, 6.2, 11.37], [2.12, 8.69, 11.28], [9.2, 6.44, 11.82]]}, "run_times": ["search for forms and paths on the learned potential PET-MAD, 25 runs (95 to 319 atoms): 2 to 2,544 s each on 8 vCPUs (AMD EPYC, AMD EPYC 9755, Intel Xeon).", "search for forms and paths on the learned potential PET-MAD, 3 runs (317 to 319 atoms): 65 to 29,134 s each on 16 vCPUs (AMD EPYC, AMD EPYC 9755, Intel Xeon).", "force constants on the learned potential PET-MAD, from which DFT's optimiser starts, 20 runs (317 to 319 atoms): 137 to 769 s each on 8 vCPUs (AMD EPYC, AMD EPYC 9755, Intel Xeon).", "r²SCAN relaxations of forms, paths and saddles in the DFT code, 21 runs (317 to 319 atoms): 20 to 244 s each on one H100.", "r²SCAN single point, with a search for lower electronic states, in the DFT code, 11 runs (317 to 319 atoms): 104 to 125 s each on one H100.", "PBEsol stresses of the perfect crystal, for its lattice, in the DFT code (2 atoms): 13 s on 16 vCPUs (AMD EPYC).", "PBEsol single point, with a search for lower electronic states, in the DFT code, 5 runs (317 to 319 atoms): 55 to 74 s each on one H100.", "RPBE stresses of the perfect crystal, for its lattice, in the DFT code (2 atoms): 13 s on 16 vCPUs (AMD EPYC).", "RPBE single point, with a search for lower electronic states, in the DFT code, 5 runs (317 to 319 atoms): 57 to 78 s each on one H100.", "r²SCAN single point, with a search for lower electronic states, in the DFT code (318 atoms): 100 s on one H200.", "PBEsol single point, with a search for lower electronic states, in the DFT code (318 atoms): 60 s on one H200.", "RPBE single point, with a search for lower electronic states, in the DFT code (318 atoms): 60 s on one H200.", "r²SCAN relaxations of forms, paths and saddles in the DFT code, 8 runs (95 to 96 atoms): 246 to 879 s each on 8 vCPUs (AMD EPYC 9755).", "r²SCAN single point, with a search for lower electronic states, in the DFT code, 8 runs (95 to 96 atoms): 584 to 1,432 s each on 8 vCPUs (AMD EPYC, AMD EPYC 9755).", "PBEsol single point, with a search for lower electronic states, in the DFT code, 4 runs (95 to 96 atoms): 355 to 747 s each on 8 vCPUs (AMD EPYC, AMD EPYC 9755).", "RPBE single point, with a search for lower electronic states, in the DFT code, 4 runs (95 to 96 atoms): 338 to 799 s each on 8 vCPUs (AMD EPYC, AMD EPYC 9755)."]}